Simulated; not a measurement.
{"formula": "Au3Sn2Sb2", "space_group": "C2/m", "property": "Bader charges", "method": {"name": "r²SCAN+rVV10, with Bader's analysis of the density", "program": "our DFT code", "known_error": "In our tests on over 100 crystals, our DFT code's and VASP's mean charges of an element differed by 0.01 e in the median, and by about 0.3 e at most, in perchlorates, where our DFT code's match a calculation with all the electrons."}, "notes": ["Sites are numbered by element in the order of the structure's list, and are given only where an element's atoms differ by 0.05 e or more.", "A Bader charge is not an oxidation state: in a salt it's usually smaller, and in an alloy it also counts how the atoms share the space.", "Our own script averages the atoms' charges, and gives any maximum of the density on a bond between two like atoms of a non-metal or metalloid to those atoms.", "Electrons between the atoms, as in an electride, count as an atom's unless the density has a maximum there.", "The values leave out spin–orbit coupling."], "structure": {"cell": {"a": 13.652, "b": 4.3, "c": 5.859, "beta": 94.41}, "sites": [["Au", "2a", 0, 0, 0], ["Au", "4i", 0.1841, 0, 0.7371], ["Sn", "4i", 0.1906, 0, 0.2523], ["Sb", "4i", 0.4504, 0, 0.2782]], "relaxed_in": "r²SCAN+rVV10", "starting_structure": "a calculated one from the Alexandria database"}, "values": {"mean_charges_e": {"Au": -0.7, "Sn": 0.74, "Sb": 0.31}, "charges_of_unlike_sites_e": {"Au1": -0.59, "Au2": -0.76}, "mean_basin_volumes_Å3": {"Au": 24.5, "Sn": 22.9, "Sb": 26.1}}, "ground_state": {"method": "r²SCAN+rVV10", "program": "our DFT code", "energy_above_hull_meV_per_atom": 59, "magnetic_order": "none"}, "notes_on_the_results": {"notes": ["The remaining notes are on the crystal's structure and ground state.", "Another structure of this formula, one from Alexandria in space group C2/m too but with its atoms arranged differently, lies 29 meV per atom below the crystal."]}, "run_times": {"this_property": ["Our DFT code, r²SCAN+rVV10 single point with Bader charges (7 atoms, 540 k-points): 10 s on 16 vCPUs (AMD EPYC)."]}}